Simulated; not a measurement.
{"formula": "Hg3Se2Cl2", "space_group": "I2_13", "property": "point defect", "of": {"defect": "interstitial Cl"}, "method": {"name": "HSE06 supercell at one k-point, with the atoms held where r²SCAN+rVV10 left them after a search in PBEsol, and corrected for its size", "program": "VASP 6.6.1, with our DFT code for the band gap and the permittivities, and pydefect 0.10.1 for the correction"}, "notes": ["Charges from +1 to −1 were calculated, in a supercell of 56 atoms whose images lie 12.8 Å apart. There, at one mean-value k-point, away from Γ, VASP relaxed nine defect structures with PBEsol, and then, with r²SCAN+rVV10, the best at each charge that the defect held. A relaxation stops, often at its first step in the second functional, once it is predicted to gain under 4 meV more in the first or 8 meV in the second, and that gain is counted. One that runs out of steps may have up to 50 meV left. The size correction (after Kumagai and Oba) uses a static permittivity of 14.2.", "Only its likeliest places were calculated, so a lower one may have been missed. Only the nearest neighbours are listed, so longer bonds may be left out.", "The remaining notes are on the crystal's structure and ground state.", "The gap in r²SCAN+rVV10 is typically 20 to 30% too narrow, by our tests."], "caution": "Some of these results are doubtful; see the notes after them.", "values": {"host_band_gap_eV": 2.89, "stable_charges": [1, -1], "transition_levels": [{"charges": "+1/-1", "above_valence_band_eV": 2.23, "below_conduction_band_eV": 0.66}]}, "structure": {"cell": {"a": 9.058}, "sites": [["Hg", "12b", 0.3084, 0, 0.25], ["Se", "8a", 0.2768, 0.2768, 0.2768], ["Cl", "8a", 0.0189, 0.0189, 0.0189]], "relaxed_in": "r²SCAN+rVV10", "starting_structure": "a measured one from the Crystallography Open Database"}, "ground_state": {"method": "r²SCAN+rVV10", "program": "our DFT code", "energy_above_hull_meV_per_atom": 0, "magnetic_order": "none"}, "notes_on_the_results": {"notes": ["VASP then ran HSE06 on four of the defect's structures and on the perfect cell, with the atoms held. Those are the states that were stable in r²SCAN or might become so, and the hybrid hasn't tested any other charge. The valence-band top is the perfect cell's highest level, moved by r²SCAN's step from its k-point to the true top, and the gap of 2.9 eV is HSE06's by our DFT code. These values leave out spin–orbit coupling, which narrows the ground state's gap by 0.02 eV.", "As the Fermi level rises through the gap, the defect's charge goes from +1 to −1. (+1/−1) lies 2.23 eV above the valence-band top and 0.66 eV below the conduction-band bottom. It takes more than one electron at once (negative U), and there the charge 0 lies 0.61 eV higher.", "Counting from the valence-band top, the study from r²SCAN+rVV10's energies, in the same gap, has (+1/−1) at 2.10 eV.", "At a charge of −1, it has 4 Hg at 2.84 to 2.96 Å, 2 Se at 2.95 Å and 2 Cl at 3.12 Å, and 2 Se atoms have moved 0.7 Å away from it. At a charge of +1, it has 1 Se at 2.22 Å, and one Se atom has moved 1.1 Å away from it.", "At a charge of −1 at least one starting structure didn't settle, or rearranged the whole cell, and is left out.", "HSE06 often makes so wide a gap too narrow, by a few tenths of an eV or, in the widest, by over 2 eV, so levels may lie further from one edge or both than is given, and one just inside the true gap may be missed."], "on_the_method": {"known_error": "This sort of defect wasn't checked systematically, but donors' levels deeper than 0.1 eV were 0.3 eV from measured ones on average, and anion vacancies' 0.5 eV."}}, "run_times": {"this_property": ["Our DFT code, r²SCAN single point, 2 runs (14 atoms): 10 s (3×3×3 k-mesh) and 23 s (5×5×5 k-mesh) on 4 vCPUs (Intel Xeon).", "Our DFT code, r²SCAN single point with band energies, 2 runs (14 atoms, 3×3×3 k-mesh): 20 s (bands at 9 k-points) and 23 s (bands at 22 k-points) on 4 vCPUs (Intel Xeon).", "Our DFT code, HSE06 single point with band energies (14 atoms, 3×3×3 k-mesh, bands at 1 k-point): 30 s on 16 vCPUs (AMD EPYC).", "Our DFT code, r²SCAN single point with band energies (14 atoms, 4×4×4 k-mesh, bands at 4 k-points): 19 s on 4 vCPUs (Intel Xeon).", "Our DFT code, r²SCAN DFPT Γ-point phonons, permittivity and Born charges with their ground state (14 atoms, 4×4×4 k-mesh, further k-points of its own for the field's response): 45 s on 16 vCPUs (AMD EPYC).", "pydefect, finite-size charge corrections, 17 runs: 2 to 3 s each on 4 vCPUs, summing to 44 s.", "Its runs, timed or not, include those on the perfect crystal, and the semilocal search for the defect's structures."]}}